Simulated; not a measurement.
{"formula": "NaRhCl4", "space_group": "C2/c", "property": "refractive index and optical absorption", "method": {"name": "r²SCAN+rVV10 by independent particles, moved to HSE06's gap, without excitons, local fields, phonons or spin–orbit coupling", "program": "dft", "known_error": "In our tests on 54 crystals with direct gaps over 1.2 eV, it missed the refractive index measured below the gap by 3% on average, while Abbe numbers were about a quarter too high, and absorption near the edge was often only half the measured."}, "notes": ["If this gap lies between the filled and the empty d levels of Rh, excitations within that shell can absorb light far below it.", "The onsets share the error of HSE06's gap. In our tests on 13 compounds of Ru, Rh or Os without moments, to which it gave under 2.3 eV, HSE06's gap was always wider than the measured one, by 0.35 eV on average.", "Coordinates of k are in the reciprocal axes of the conventional cell.", "The remaining notes are on the crystal's structure and ground state.", "In our tests on compounds of Rh, Ir, Pd, Pt or Au with oxygen or a halogen, the gap in r²SCAN+rVV10 was typically 30 to 50% narrower than HSE06's, which may itself be too wide."], "structure": {"cell": {"a": 7.127, "b": 15.106, "c": 6, "beta": 120.18}, "sites": [["Na", "4e", 0, 0.1912, 0.25], ["Rh", "4e", 0, 0.4421, 0.25], ["Cl", "8f", 0.2125, 0.447, 0.7007], ["Cl", "8f", 0.2246, 0.3339, 0.2311]], "relaxed_in": "r²SCAN+rVV10", "starting_structure": "a calculated one from the Alexandria database"}, "values": {"refractive_index_at_long_wavelengths": 1.97, "electronic_permittivity": 3.9, "refractive_index_at_589_nm": 2.05, "refractive_index_at_589_nm_by_polarisation": {"nearly perpendicular to the bc plane": 1.99, "along b": 2.05, "at 5° from c": 2.13}, "birefringence_at_long_wavelengths": 0.109, "birefringence_at_589_nm": 0.14, "abbe_number": 15, "onset_of_direct_absorption_at_1_per_μm_eV": 3.45, "onset_above_band_gap_eV": 0.1, "onset_of_direct_absorption_at_10_per_μm_eV": 3.61, "direct_absorption_at_589_nm_per_μm": 0, "efficiency_of_an_ideal_solar_cell_0.5_μm_thick_by_direct_absorption_percent": 1.4}, "ground_state": {"method": "r²SCAN+rVV10", "program": "dft", "energy_above_hull_meV_per_atom": 47, "magnetic_order": "none"}, "notes_on_the_results": {"notes": ["Every transition is moved up by 1.36 eV, which makes the least direct gap 3.43 eV, as in HSE06. The band gap in HSE06 is 3.34 eV, and without phonons nothing is absorbed between the two.", "The transition across r²SCAN+rVV10's least direct gap, at a point near k = (0.5, 0.83, −0.42), is weak: its Kane energy 2|p|²/m is 0.03 eV, as a mean over polarisations. The first transition at that point whose mean Kane energy is 1 eV or more lies 2.35 eV higher.", "Some polarisation reaches 1 per μm at 3.43 eV, and at 3.53 eV all of them do, a spread of 0.10 eV. The first polarisation lies along b and the last at 53° from a, 90° apart.", "Up to 10 eV, the mean ε₂, smoothed by 0.1 eV, has 5 peaks, of which the lowest in energy and the most prominent are 2.0 at 4.1 eV, 4.2 at 5.1 eV, 6.5 at 6.1 eV and 3.9 at 6.9 eV."]}, "run_times": {"this_property": ["HSE06 single point with band energies (12 atoms, 40 k-points, bands at 7 k-points): 28 s on 16 vCPUs (Intel Xeon).", "r²SCAN+rVV10 single point with independent-particle optics (12 atoms, 63 k-points, 116 bands, k·p interpolation between the k-points): 36 s on 4 vCPUs (AMD EPYC).", "r²SCAN+rVV10 single point with independent-particle optics (12 atoms, 63 k-points, 1 k-point for the optics, 31 empty bands): 42 s on 4 vCPUs (Intel Xeon).", "Together these used 13 vCPU-minutes."]}}